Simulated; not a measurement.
{"formula": "La3AlC3", "space_group": "Pmma", "property": "relaxed structure and formation energy", "method": {"name": "r²SCAN+rVV10", "program": "dft", "known_error": "On compounds with a large volume per atom in our tests, it missed measured formation enthalpies by 0.06 eV per atom and volumes by 1.7% on average. Its competing phases and elements may have used any of our builds. Put on one zero, their energies agreed within 0.13 meV per atom in nine of ten, but about one magnetic run in fifty ended in another state."}, "notes": ["A learned potential took the relaxation's first steps, and DFT finished it. No distortion of lower symmetry was looked for, except any that an order of spins or orbitals brings, so the crystal may be unstable against one.", "The hull is built from a list of measured and predicted phases of these elements, in the same method. Most of those were relaxed by a learned potential and then loosely by DFT, which in a few left the potential's cell as it was.", "The states at the Fermi level are averaged over about 0.1 eV.", "A label such as La1 counts that element's sites, in the structure's order.", "The formation energy is relative to double hcp La, fcc Al and graphite.", "Our list of phases has no other structure of this formula, so none was compared."], "structure": {"cell": {"a": 7.641, "b": 3.836, "c": 10.374}, "sites": [["La", "2e", 0.25, 0, 0.0384], ["La", "4j", 0.0097, 0.5, 0.307], ["Al", "2e", 0.25, 0, 0.4854], ["C", "2e", 0.25, 0, 0.2909], ["C", "4j", 0.0058, 0.5, 0.9371]], "relaxed_in": "r²SCAN+rVV10", "before_relaxation": {"source": "a calculated one, made by putting other elements into a structure from the Materials Project or the Crystallography Open Database and relaxing it with the learned potential PET-OMat", "space_group": "Pmma", "cell": {"a": 7.604, "b": 3.833, "c": 10.446}, "sites": [["La", "2e", 0.25, 0, 0.0394], ["La", "4j", 0.0084, 0.5, 0.3045], ["Al", "2e", 0.25, 0, 0.4864], ["C", "2e", 0.25, 0, 0.2925], ["C", "4j", 0.004, 0.5, 0.937]]}}, "values": {"formation_energy_eV_per_atom": -0.374, "energy_above_hull_meV_per_atom": 0, "cohesive_energy_eV_per_atom": 6.03, "band_gap_eV": 0.0, "states_at_fermi_level_per_eV_per_atom": 0.48, "unenhanced_sommerfeld_coefficient_mJ_per_K2_per_mol_of_atoms": 1.13, "density_g_per_cm3": 5.24, "volume_Å3_per_atom": 21.72, "magnetic_order": "none", "dimensions_of_bonding": 3, "is_polar": false, "nearest_neighbours_Å": {"C–C": 1.31, "Al–C": 2.02, "La–C": 2.53}, "neighbours": {"La1": "9 C (1 at 2.62, 4 at 2.75 and 4 at 2.87 Å) and 8 La (2 at 3.84, 4 at 3.85 and 2 at 3.90 Å)", "La2": "3 C (1 at 2.53 and 2 at 2.66 Å), 4 Al (2 at 3.24 and 2 at 3.50 Å) and 7 La at 3.67 to 4.01 Å", "Al": "1 C at 2.02 Å and 4 La at 3.24 Å", "C1": "1 Al at 2.02 Å and 5 La (1 at 2.62 and 4 at 2.66 Å)", "C2": "1 C at 1.31 Å and 5 La (1 at 2.53, 2 at 2.75 and 2 at 2.87 Å)"}, "shortest_distances_of_other_pairs_Å": {"Al–Al": 3.83}, "lowest_mixture_of_other_formulas": [{"formula": "La2C3", "space_group": "I-43d", "share_of_atoms": 0.714, "formation_energy_eV_per_atom": -0.324, "structure_is_from": "the Materials Project"}, {"formula": "LaAl", "space_group": "Cmcm", "share_of_atoms": 0.286, "formation_energy_eV_per_atom": -0.467, "structure_is_from": "the Materials Project"}], "energy_above_that_mixture_meV_per_atom": -9}, "notes_on_the_results": {"notes": ["Through its 9 C, La1 shares faces with 4 La, edges with 8 La, and corners with 4 La. Through its 3 C, La2 shares edges with 3 La, and corners with 6 La (La–C–La 92 to 173°). That count leaves out Al.", "The relaxed crystal is itself among the listed phases, one built by analogy with a form of Y₃AlC₃.", "No lower state came from starting with parallel or opposed spins."]}, "run_times": {"relaxation_and_ground_state": ["The learned potential PET-MAD, first guess at the structure, which DFT may not use (14 atoms): 14 s on 4 vCPUs (AMD EPYC).", "r²SCAN+rVV10 single point, 13 runs: from 13 s (14 atoms, 120 k-points, light settings) to 1.8 min (14 atoms, 120 k-points, spin-polarised, light settings) on 4 vCPUs, summing to 9.5 min.", "r²SCAN+rVV10 relaxation (14 atoms, 120 k-points, 6 steps): 31 s on 4 vCPUs (AMD EPYC 9R14).", "r²SCAN+rVV10 single point with band energies (14 atoms, 144 k-points, bands at 162 k-points): 16 s on 16 vCPUs (AMD EPYC).", "Together these used 45 vCPU-minutes."]}}